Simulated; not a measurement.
{"formula": "ErVO4", "space_group": "I4_1/amd", "property": "the elastic constants, and the bulk, shear and Young's moduli", "method": {"name": "small strains, starting from the crystal as relaxed in AM05", "program": "VASP 6.6.1", "run_in": "AM05", "as_run": ["VASP strained the relaxed crystal, in AM05."], "in_general": "The cell is strained slightly along each independent direction, its atoms are relaxed, and the elastic constants are read from the stresses, in the ground state's own method and magnetic order. The moduli are Hill's means for a dense polycrystal at 0 K. They say how a perfect crystal gives at first, and nothing of when it yields or breaks. Our DFT code, VASP or ABINIT gives the forces and stresses, and our own scripts fit the constants to them. Outside our DFT code they also relax the atoms, and they correct VASP's stress for its cutoff.", "caveats": ["Our PAW files hold the 4f electrons of Er in the core, as those of a trivalent ion, so its 4f moments and levels are left out unless a method treats that shell by name."]}, "notes": ["VASP strained the relaxed crystal, in AM05."], "caution": "Some of these results are doubtful; see the notes after them.", "structure": {"origin_choice": 2, "cell": {"a": 7.069, "c": 6.2}, "sites": [["Er", "4a", 0, 0.75, 0.125], ["V", "4b", 0, 0.25, 0.375], ["O", "16h", 0, 0.0647, 0.1989]], "relaxed_in": "AM05", "starting_structure": "a measured one from the Crystallography Open Database"}, "values": {"bulk_modulus_in_GPa": 140, "shear_modulus_in_GPa": 54, "Young's_modulus_in_GPa": 144}, "notes_on_the_results": {"notes": ["Elastic constants in GPa (atoms relaxed under strains of about 1%, x along a and y in the plane of a and b): C₁₁ = 252, C₁₂ = 51.0, C₁₃ = 87.7, C₃₃ = 321, C₄₄ = 47.4, C₆₆ = 21.2.", "A polycrystal, by Hill's mean: bulk modulus 140 GPa, shear modulus 54.3 GPa, Young's modulus 144 GPa, Poisson's ratio 0.33. The crystal is so anisotropic that the mean is only a rough guide, since Reuss's and Voigt's bounds put the shear modulus between 45.5 and 63.1 GPa."]}, "run_times": {"this_calculation": ["The learned potential PET-OMat, finite-difference Hessian to precondition DFT's relaxation, 4 runs (12 atoms): 10 to 11 s each on 4 vCPUs (AMD EPYC), summing to 41 s.", "VASP, AM05 relaxation in a fixed cell for the elastic constants, 4 runs (12 atoms, 5×5×5 k-mesh): from 2.4 min (3 steps) to 6.5 min (4 steps) on 16 vCPUs (AMD EPYC), summing to 17 min.", "Together these used 4.5 vCPU-hours."]}}